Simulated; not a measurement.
{"formula": "Sc2SeS", "space_group": "R3m", "property": "orbital make-up of the electronic states", "method": {"name": "r²SCAN, with Löwdin's projections of the states", "program": "our DFT code", "known_error": "In our tests on 61 crystals, our DFT code and VASP agreed within 0.05 eV on a centre and 1 point on a share nine times in ten, but another choice of orbitals often changes a share by 10 to 60% of itself, and typically moves a centre by 0.1 eV, or by 0.3 for an early metal's d and 0.7 for a metal's p."}, "notes": ["Our DFT code projects the states on free atoms' orbitals, made orthogonal by Löwdin's method, and our own script averages over energy, so counts and shares are approximate.", "A shell's centre is the mean energy of the middle 80% of its filled states, over all its element's atoms, and its marks are the means around their 10% and 90% points. Its count includes its share of the bonds, so a formally empty shell has one too.", "Energies are from the Fermi level, and states are counted down to −17 eV. A shell may have gaps between its marks, so its centre is a mean and needn't be a level. Weight in a distant band can pull a mark far out, and the centre too.", "Densities of states are of both spins, and are converged to about 5%, except beside narrow peaks and in dips. Those at the Fermi level are averaged over about 0.1 eV, so beside a steep edge they take in its tail.", "The rest of the states lies in shells that aren't named, such as most elements' outer s, or in no orbital, as between the atoms. Most metals' empty p shells aren't projected on, so their neighbours' counts and shares take in part of that weight.", "The d shell of Sc is wide enough to take in part of the neighbours' states, so its weight in the filled states and at the Fermi level can be too high.", "These states are calculated without spin–orbit coupling, which would split Se 4p."], "caution": "The crystal's structure or ground state is in some doubt; see the notes after the results.", "values": {"filled_shells": {"Sc 3d": {"electrons_per_atom": 2.0, "centre_eV": -3.3, "lower_mark_eV": null, "upper_mark_eV": -0.5}, "Se 4p": {"electrons_per_atom": 4.7, "centre_eV": -4.63, "lower_mark_eV": -6.4, "upper_mark_eV": -3.3}, "S 3p": {"electrons_per_atom": 4.7, "centre_eV": -5.81, "lower_mark_eV": -7.0, "upper_mark_eV": -4.4}}, "states_at_the_fermi_level_per_eV_per_atom": 0.14, "mean_states_per_eV_per_atom_in_ranges_from_the_fermi_level": {"−1.5 to 0 eV": 0.33, "−0.3 to 0 eV": 0.15, "0 to 0.3 eV": 0.31, "0 to 1.5 eV": 0.83}, "shares_at_the_fermi_level_percent": {"Sc 3d": 88, "Se 4p": 2, "S 3p": 2, "the rest": 8}, "states_at_the_fermi_level_per_eV_per_atom_of_its_element": {"Sc 3d": 0.24, "Se 4p": 0.014, "S 3p": 0.01}}, "structure": {"cell": {"a": 3.685, "c": 19.399}, "sites": [["Sc", "3a", 0, 0, 0], ["Sc", "3a", 0, 0, 0.1853], ["Se", "3a", 0, 0, 0.4241], ["S", "3a", 0, 0, 0.5951]], "relaxed_in": "r²SCAN", "starting_structure": "a calculated one from the Alexandria database"}, "ground_state": {"method": "r²SCAN", "program": "our DFT code", "energy_above_hull_meV_per_atom": 39, "magnetic_order": "none"}, "notes_on_the_results": {"notes": ["Part of Sc 3d lies far down, among the s bands, which pull its lower mark down to −9.4 eV, so that isn't given as a value.", "Within 1.5 eV of the Fermi level the density of states, per eV and atom and averaged over about 0.1 eV, is highest (1.22) at the upper end of that range. Within 1.5 eV of the Fermi level it is lowest (0.10) at the lower end of that range.", "The remaining notes are on the crystal's structure and ground state.", "The crystal lies 39 meV per atom above another structure of this formula, one built by analogy with a form of Sc₂CSe, in space group P6_3/mmc."]}, "run_times": {"this_property": ["Our DFT code, r²SCAN single point with density of states (4 atoms, 11×11×11 k-mesh, 21×21×21 k-mesh for the density of states): 15 s on 16 vCPUs (AMD EPYC)."]}}